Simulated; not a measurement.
{"material": "amorphous Ba₂Ta₂O₇ on GaN", "family": "amorphous insulators on GaN and silicon carbide", "design": {"channel": "GaN", "host": "Ba", "guest": "Ta", "share": 0.5, "nitrogen": 0}, "what": "one cell of amorphous Ba₂Ta₂O₇", "formula": "Ba18Ta18O63", "method": "Quenched from the melt with the learned potential PET-MAD, which also gave the vibrations, and relaxed with its cell in r²SCAN (our DFT code). The gap with vibrations is from one snapshot, so its difference from the gap at rest is noisy. A gap is at Γ. It passes over one filled level for every 20 anions, and up to as many empty ones that are spread over fewer than ten atoms. The optical permittivity is from r²SCAN in VASP.", "check_against_measurements": {"summary": "Barriers for holes were compared with 18 photoemission values from three groups, mostly of simple oxides on GaN. A change of insulator within one group's values was 0.63 eV off, against 1.03 eV for predicting no change, but among the metal oxides alone it was hardly better than predicting no change. Barriers for electrons failed the same check (1.6 eV off, no better than no change), and oxynitrides, the interface's own dipole and the other properties are unchecked.", "properties": {"barrier for holes": {"bar": "missed, with an error in a change of 0.63 eV, where 0.5 was allowed and predicting no change gives 1.03", "least_change_taken_as_resolved": "0.65 eV"}}, "failed": {"barrier for electrons": "an error in a change of 1.63 eV, against a bar of 0.50 and 1.60 for predicting no change"}}, "known_limit": "Against 12 measured cases on GaN and SiC, ten of this method's conduction edges were within about 0.8 eV, as often high as low. MgO's was about 3 eV too low, and that of an oxide of Al and Ti 1.5 eV too high. So a change in the barrier for electrons between insulators was no better than predicting none.", "caveats": ["By our own rule, a cell is partly crystallised if its cations' strongest Bragg peak is over half a perfect crystal's. Glassy ones have 0.15 to 0.4 of it, and some lie between.", "The hybrid's gaps of these glasses can miss those of real films by about 2 eV either way. Silica's is 9.9 eV against a measured 8.9 (Afanas'ev and Stesmans, 2000), and MgO's barriers on GaN are 2.3 eV for holes and 0.1 for electrons, against a measured 1.2 and 2.8 (Supardan and colleagues, 2019)."], "quench_ps": 14.1, "partly_crystallised": false, "density_g_cm3": 5.968, "optical_permittivity_zz": 3.215, "gap_ev": {"r2scan": 4.2, "hse06": 5.242, "dielectric_dependent_pbe0": 6.555, "dielectric_dependent_pbe0_with_vibrations": 5.906}, "cations": {"Ba": {"anions_around": 6.667, "median_bond_angstrom": 2.75}, "Ta": {"anions_around": 5.278, "median_bond_angstrom": 1.922}}, "largest_force_left_ev_angstrom": 0.073, "structure_from_learned_potential": {"lattice_angstrom": [[12.415, 0.0, 0.0], [0.0, 12.415, 0.0], [0.0, 0.0, 12.415]], "sites_fractional": [["O", 0.2664, 0.9824, 0.9062], ["Ba", 0.576, 0.4142, 0.9012], ["Ba", 0.4223, 0.4028, 0.2926], ["Ba", 0.8443, 0.9226, 0.8628], ["O", 0.9415, 0.5774, 0.008], ["O", 0.713, 0.0985, 0.9053], ["O", 0.8799, 0.4935, 0.55], ["Ba", 0.2657, 0.3164, 0.6753], ["Ba", 0.0243, 0.0882, 0.6067], ["Ta", 0.7518, 0.0437, 0.528], ["O", 0.4721, 0.0359, 0.2673], ["O", 0.778, 0.7147, 0.6452], ["Ba", 0.2704, 0.163, 0.0146], ["Ta", 0.5156, 0.1405, 0.1731], ["O", 0.9647, 0.9626, 0.2586], ["O", 0.8707, 0.0867, 0.4545], ["O", 0.4495, 0.1934, 0.5785], ["O", 0.3394, 0.1586, 0.8097], ["Ta", 0.6635, 0.5948, 0.2576], ["O", 0.02, 0.8415, 0.9026], ["Ta", 0.6465, 0.7074, 0.862], ["Ba", 0.5224, 0.0185, 0.8413], ["O", 0.8176, 0.3055, 0.3614], ["O", 0.1112, 0.7679, 0.3077], ["O", 0.6475, 0.8497, 0.8206], ["Ta", 0.8689, 0.8063, 0.5773], ["O", 0.2026, 0.7539, 0.7867], ["Ta", 0.5848, 0.23, 0.6088], ["O", 0.3601, 0.4458, 0.8188], ["Ba", 0.9768, 0.3658, 0.9744], ["O", 0.5897, 0.2496, 0.2844], ["O", 0.8383, 0.7875, 0.0825], ["Ta", 0.1627, 0.361, 0.2113], ["O", 0.5923, 0.6124, 0.7611], ["O", 0.392, 0.2258, 0.1833], ["O", 0.5967, 0.2638, 0.7571], ["O", 0.2301, 0.1166, 0.6137], ["Ba", 0.3785, 0.6525, 0.7689], ["O", 0.4729, 0.0716, 0.0436], ["O", 0.9643, 0.4381, 0.771], ["O", 0.8015, 0.701, 0.8838], ["O", 0.0969, 0.2519, 0.1357], ["Ta", 0.817, 0.6503, 0.0404], ["O", 0.6914, 0.9361, 0.4547], ["O", 0.1378, 0.5752, 0.5291], ["O", 0.1257, 0.9692, 0.4458], ["Ba", 0.9832, 0.5886, 0.3902], ["O", 0.3724, 0.9407, 0.6982], ["O", 0.2121, 0.8042, 0.0181], ["Ba", 0.1945, 0.8151, 0.581], ["O", 0.6661, 0.5997, 0.993], ["O", 0.6796, 0.1031, 0.6692], ["Ta", 0.6768, 0.3131, 0.3876], ["O", 0.8393, 0.9522, 0.6278], ["O", 0.6128, 0.7156, 0.1699], ["O", 0.3493, 0.6711, 0.5554], ["O", 0.0383, 0.3029, 0.5925], ["O", 0.6758, 0.6773, 0.3776], ["O", 0.6509, 0.4623, 0.3503], ["Ba", 0.3643, 0.9038, 0.118], ["O", 0.2645, 0.4256, 0.1151], ["O", 0.5129, 0.7321, 0.9471], ["O", 0.0596, 0.4642, 0.2344], ["O", 0.1935, 0.3341, 0.9214], ["O", 0.8536, 0.2336, 0.0889], ["Ta", 0.7656, 0.1996, 0.7852], ["Ta", 0.2734, 0.0414, 0.7393], ["Ta", 0.2783, 0.5598, 0.4813], ["Ta", 0.0975, 0.9168, 0.3074], ["O", 0.6826, 0.0887, 0.1436], ["Ba", 0.1784, 0.6464, 0.1468], ["Ta", 0.2802, 0.4539, 0.9487], ["O", 0.6107, 0.3607, 0.5313], ["Ba", 0.0072, 0.6418, 0.8054], ["O", 0.8843, 0.7765, 0.433], ["Ba", 0.9381, 0.1692, 0.2651], ["O", 0.771, 0.2998, 0.8987], ["Ba", 0.7671, 0.8669, 0.271], ["O", 0.22, 0.3003, 0.3339], ["O", 0.387, 0.7025, 0.1457], ["Ba", 0.6657, 0.5719, 0.5566], ["O", 0.6012, 0.2699, 0.0569], ["O", 0.5424, 0.5258, 0.1809], ["O", 0.2086, 0.9866, 0.2329], ["O", 0.895, 0.1321, 0.7839], ["O", 0.3444, 0.433, 0.5212], ["O", 0.4219, 0.5284, 0.0013], ["Ta", 0.4993, 0.6401, 0.0783], ["O", 0.6643, 0.1722, 0.4785], ["O", 0.7989, 0.5857, 0.1899], ["O", 0.9993, 0.777, 0.6383], ["Ta", 0.1662, 0.8596, 0.8868], ["Ta", 0.7229, 0.187, 0.0368], ["Ba", 0.3085, 0.1127, 0.3951], ["O", 0.1887, 0.5648, 0.9307], ["O", 0.1354, 0.9679, 0.749], ["O", 0.7992, 0.2937, 0.661], ["O", 0.2808, 0.5592, 0.3315], ["Ta", 0.9239, 0.3832, 0.6394]]}, "structure_after_r2scan": {"lattice_angstrom": [[12.854, 0.17, -0.261], [0.17, 13.111, -0.36], [-0.261, -0.36, 11.14]], "sites_fractional": [["O", 0.2593, 0.9697, 0.9069], ["Ba", 0.5532, 0.4092, 0.9365], ["Ba", 0.4556, 0.3749, 0.3292], ["Ba", 0.83, 0.8684, 0.8434], ["O", 0.9215, 0.5577, 0.9582], ["O", 0.7374, 0.1105, 0.9187], ["O", 0.9119, 0.4975, 0.5721], ["Ba", 0.2161, 0.3093, 0.68], ["Ba", 0.0286, 0.0638, 0.6357], ["Ta", 0.764, 0.0563, 0.5283], ["O", 0.4873, 0.0213, 0.3037], ["O", 0.8338, 0.7395, 0.6251], ["Ba", 0.2681, 0.1615, 0.0412], ["Ta", 0.516, 0.1141, 0.1972], ["O", 0.9741, 0.0023, 0.2072], ["O", 0.8849, 0.0894, 0.4683], ["O", 0.4793, 0.2364, 0.543], ["O", 0.3573, 0.1404, 0.837], ["Ta", 0.6682, 0.579, 0.2513], ["O", 0.0261, 0.8649, 0.8906], ["Ta", 0.6025, 0.7072, 0.8867], ["Ba", 0.5431, 0.0432, 0.8464], ["O", 0.8533, 0.3256, 0.4319], ["O", 0.1381, 0.8249, 0.2671], ["O", 0.6229, 0.8449, 0.8739], ["Ta", 0.8593, 0.8392, 0.5203], ["O", 0.1702, 0.7397, 0.7378], ["Ta", 0.6134, 0.2603, 0.5885], ["O", 0.3579, 0.4178, 0.8354], ["Ba", 0.9867, 0.3601, 0.9785], ["O", 0.6067, 0.2354, 0.263], ["O", 0.8422, 0.7639, 0.0504], ["Ta", 0.1799, 0.3721, 0.2474], ["O", 0.5452, 0.6405, 0.7532], ["O", 0.4001, 0.2019, 0.2292], ["O", 0.6172, 0.3023, 0.7547], ["O", 0.2292, 0.1164, 0.6301], ["Ba", 0.3343, 0.6312, 0.7914], ["O", 0.4597, 0.0501, 0.0555], ["O", 0.9987, 0.397, 0.7557], ["O", 0.7519, 0.6729, 0.8482], ["O", 0.1031, 0.2758, 0.1515], ["Ta", 0.808, 0.6321, 0.0093], ["O", 0.7373, 0.9338, 0.4387], ["O", 0.118, 0.6424, 0.4422], ["O", 0.1278, 0.0188, 0.4142], ["Ba", 0.9334, 0.5814, 0.3692], ["O", 0.4024, 0.9652, 0.6802], ["O", 0.2307, 0.7751, 0.9753], ["Ba", 0.1917, 0.823, 0.5172], ["O", 0.651, 0.5949, 0.0012], ["O", 0.6914, 0.1318, 0.6735], ["Ta", 0.7266, 0.3052, 0.3431], ["O", 0.8277, 0.97, 0.6466], ["O", 0.5925, 0.7, 0.2065], ["O", 0.3262, 0.6547, 0.5465], ["O", 0.029, 0.2668, 0.5586], ["O", 0.7001, 0.6098, 0.407], ["O", 0.702, 0.428, 0.2705], ["Ba", 0.3615, 0.8909, 0.1047], ["O", 0.2876, 0.3848, 0.1301], ["O", 0.4794, 0.7217, 0.9874], ["O", 0.0781, 0.4757, 0.2419], ["O", 0.1862, 0.3208, 0.9149], ["O", 0.8025, 0.2404, 0.2032], ["Ta", 0.7746, 0.2194, 0.8069], ["Ta", 0.2928, 0.0331, 0.7472], ["Ta", 0.2303, 0.5627, 0.4907], ["Ta", 0.1074, 0.9626, 0.2597], ["O", 0.6699, 0.0681, 0.1375], ["Ba", 0.1672, 0.6582, 0.1433], ["Ta", 0.2691, 0.4319, 0.963], ["O", 0.6365, 0.3704, 0.4878], ["Ba", 0.0293, 0.5948, 0.7523], ["O", 0.8662, 0.7741, 0.3688], ["Ba", 0.996, 0.1993, 0.3305], ["O", 0.7692, 0.3005, 0.956], ["Ba", 0.7967, 0.9063, 0.2145], ["O", 0.1988, 0.2886, 0.377], ["O", 0.3615, 0.7037, 0.2079], ["Ba", 0.7152, 0.572, 0.6236], ["O", 0.5757, 0.2352, 0.0306], ["O", 0.5293, 0.5198, 0.2052], ["O", 0.2178, 0.0213, 0.1882], ["O", 0.9106, 0.1843, 0.805], ["O", 0.197, 0.5021, 0.6298], ["O", 0.3844, 0.5404, 0.0286], ["Ta", 0.463, 0.6382, 0.1257], ["O", 0.6947, 0.1805, 0.4611], ["O", 0.7989, 0.5862, 0.1742], ["O", 0.9952, 0.8692, 0.547], ["Ta", 0.1624, 0.8514, 0.8534], ["Ta", 0.7077, 0.19, 0.0693], ["Ba", 0.3197, 0.1137, 0.417], ["O", 0.1741, 0.5362, 0.9355], ["O", 0.1701, 0.9395, 0.7103], ["O", 0.7977, 0.3133, 0.6722], ["O", 0.2786, 0.4774, 0.3603], ["Ta", 0.9265, 0.3589, 0.6121]]}, "run_times": ["r²SCAN and HSE06 on the channel's crystal in our DFT code (4 atoms): 11 s on 16 vCPUs (Intel Xeon).", "melt, quench and vibrations of the glass with PET-MAD, 6 runs (99 atoms): 1,516 to 2,154 s each on 4 vCPUs (AMD EPYC).", "r²SCAN relaxation of the glass in our DFT code, 6 runs (99 atoms): 281 to 821 s each on 16 vCPUs (AMD EPYC, Intel Xeon).", "levels of the glass in our DFT code, once with HSE06 and twice with dielectric-dependent PBE0, 6 runs (99 atoms): 267 to 786 s each on 16 vCPUs (AMD EPYC, Intel Xeon).", "melt and quench of the insulator on the channel with PET-MAD, 10 runs (276 atoms): 666 to 1,344 s each on 16 vCPUs (AMD EPYC, Intel Xeon).", "r²SCAN relaxation of the stack in our DFT code, 10 runs (366 atoms): 600 to 1,036 s each on 16 vCPUs (AMD EPYC, Intel Xeon)."]}